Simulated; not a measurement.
{"formula": "Ag2MgSnSe4", "space_group": "I-42m", "property": "large polarons", "method": {"name": "r²SCAN+rVV10, by Fröhlich's model and Feynman's solution of it, from the band masses, the Born charges and the vibrations at Γ, with the response to a field in r²SCAN", "program": "dft", "known_error": "In our tests on six simple semiconductors and halides, the electrons' coupling lay within 20% of the value that follows from measurements in five (listed by Devreese, arXiv:cond-mat/0004497) and was half of it in CuCl (whose measured phonon we took from memory), and holes, edges of d or f bands and compounds of Pb, Bi or Po weren't tested."}, "notes": ["Spin–orbit coupling is left out. Where an edge is made of the levels of Sn or Se, other than s levels, it can change that carrier's mass severalfold, and the other values change with the mass.", "Masses are in electron masses, at the polar phonons' energy from each band edge, and α is the Fröhlich coupling. The model leaves out short-range forces, which can trap a carrier whatever its α.", "The remaining notes are on the crystal's structure and ground state.", "r²SCAN+rVV10 puts Cu's and Ag's filled d levels too high, so such a compound's gap is typically 0.6 to 1.1 eV too narrow, and can close."], "caution": "Some of these results are doubtful; see the notes after them.", "values": {"electron_frohlich_coupling": 0.222, "electron_polaron_binding_meV": 6.0, "electron_polaron_mass_m_e": 0.1, "hole_frohlich_coupling": 0.555, "hole_polaron_binding_meV": 15, "hole_polaron_mass_m_e": 0.79, "mean_longitudinal_polar_phonon_meV": 27}, "structure": {"cell": {"a": 5.906, "c": 12.373}, "sites": [["Ag", "4d", 0, 0.5, 0.25], ["Mg", "2a", 0, 0, 0], ["Sn", "2b", 0, 0, 0.5], ["Se", "8i", 0.2475, 0.2475, 0.3788]], "relaxed_in": "r²SCAN+rVV10", "starting_structure": "a calculated one, made by putting other elements into a structure from the Materials Project or the Crystallography Open Database and relaxing it with the learned potential PET-OMat"}, "ground_state": {"method": "r²SCAN+rVV10", "program": "dft", "energy_above_hull_meV_per_atom": 32, "magnetic_order": "none"}, "notes_on_the_results": {"notes": ["ε∞ is 7.60 and ε₀ is 9.93, and 1/ε∞ − 1/ε₀, as a mean over directions, is 0.0309. The longitudinal polar modes that screen most lie between 19 and 36 meV.", "Electrons, at Γ: the conductivity mass is 0.099, and α uses ⟨√m⟩² = 0.10. Summed over the polar modes, α is 0.22, and with a mean phonon of 27 meV the length √(ħ/2mω) is 37.7 Å. The polaron is bound by 6.0 meV, and its mass is 0.10.", "Holes, at Γ: the conductivity mass is 0.71, and α uses ⟨√m⟩² = 0.61, over 2 bands. Summed over the polar modes, α is 0.56, and with a mean phonon of 27 meV the length √(ħ/2mω) is 15.3 Å. The polaron is bound by 15.1 meV, and its mass is 0.79. With the band's anisotropy, the coupling is taken to add to the polaron's mass as α = 0.62 would in a round band. By direction and band, the masses run from about 0.087 to 4.5 or more, so one mass stands for them only roughly.", "With so narrow a calculated gap, ε∞ and a light band's mass can be far off, and the polarons' values with them.", "The remaining notes are on the crystal's structure and ground state.", "Another structure of this formula, one from Alexandria in space group I-4, lies 13 meV per atom below the crystal."]}, "run_times": {"this_property": ["r²SCAN+rVV10 finite-difference Γ-point phonons with their ground state (8 atoms, 200 k-points): 81 s on 16 vCPUs (AMD EPYC).", "r²SCAN DFPT permittivity and Born charges with their ground state (8 atoms, 200 k-points, further k-points of its own for the field's response): 39 s on 16 vCPUs (AMD EPYC).", "r²SCAN+rVV10 single point with band energies, 2 runs (8 atoms, 147 k-points): 16 s (bands at 4 k-points) and 28 s (bands at 49 k-points) on 4 vCPUs (AMD EPYC).", "Together these used 35 vCPU-minutes."]}}